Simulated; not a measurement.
{"formula": "Ba2CoO4", "space_group": "Pnma", "property": "altermagnetism and spin splitting", "method": {"name": "r²SCAN+U (U = 2.3 eV on Co)", "program": "dft", "known_error": "Its classing of a given order agreed with a second analysis for all 137 antiferromagnets in our tests, so it is as sure as the calculated order and structure."}, "notes": ["In the calculated order, spins are opposed in half of the Co–Co pairs at 4.79 Å and in all at 5.26 Å. The real crystal's pattern can be another.", "The remaining notes are on the crystal's structure and ground state.", "In our tests on oxides, the gap in r²SCAN with a U missed measured ones by 0.5 eV on average, and was about as often too wide as too narrow.", "r²SCAN+U can choose the wrong magnetic order, or give one to a crystal that really has none."], "values": {"is_altermagnet": false, "largest_spin_moment_within_a_sphere_μB": 2.94, "best_other_order_less_best_altermagnet_meV_per_magnetic_atom": -12}, "measured": ["Measured on Ba2CoO4 (monoclinic, P21/c): ordered moment 2.69 μB (single crystal, for Co, 5 K, single-crystal neutron diffraction).", "Measured on Ba2CoO4 (P21/c): ordered moment 2.69 μB (for Co, at 5 K, by neutron diffraction, on a single crystal)."], "structure": {"cell": {"a": 7.633, "b": 5.878, "c": 10.494}, "sites": [["Ba", "4c", 0.0111, 0.25, 0.1905], ["Ba", "4c", 0.3514, 0.25, 0.9223], ["Co", "4c", 0.2761, 0.25, 0.5775], ["O", "4c", 0.0089, 0.25, 0.9162], ["O", "4c", 0.1912, 0.25, 0.4166], ["O", "8d", 0.1838, 0.0015, 0.6483]], "relaxed_in": "r²SCAN+U (U = 2.3 eV on Co)", "starting_structure": "a calculated one from the Materials Project"}, "ground_state": {"method": "r²SCAN+U", "program": "dft", "energy_above_hull_meV_per_atom": 0, "magnetic_order": "antiferromagnetic"}, "notes_on_the_results": {"notes": ["It isn't an altermagnet, since a translation takes one spin's atoms to the other's, which makes the two spins' bands the same at every k-point. Of the orders that were searched, the best altermagnet lies 12 meV per Co higher. That compares the best order of each sort on the structure and k-points of the search's rougher runs, and so leaves out what each gains by relaxing."]}}